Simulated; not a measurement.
{"formula": "BaAgZn2", "space_group": "R3m", "property": "optical response and colour of a metal", "method": {"name": "r²SCAN", "program": "dft", "known_error": "In our tests on 21 metals, its reflectance near 633 nm missed the measured one by 4 percentage points in the median, but by 19 to 28 in copper, TiN and AuAl₂, and in an earlier test by 38 in VN."}, "notes": ["The spectrum is that of independent particles, without local fields or spin–orbit coupling. The free electrons' damping isn't calculated, but taken as 0.1 eV. The transitions between bands are smeared by 0.1 eV, and their lifetimes, which would smooth peaks and dips, are left out.", "A reflectance is a flat surface's at normal incidence, and the colour is that of its mirror reflection in daylight. They and ε are means over polarisations. The film is free-standing and has that mean ε, and the sunlight is AM1.5G. The sphere is far smaller than the wavelength, and a value for a range is a mean over photon energy. The dip is the lowest clear local minimum from 390 to 750 nm, and its place is only rough.", "r²SCAN puts the filled d bands of Ag too high, so any transitions from them begin too low, in a true metal by some tenths of an eV.", "The lowest plasmon is taken as the first energy at which ε₁ rises through zero with an ε₂ under 2, or under 5 if that zero is sharp. The strongest peak of energy loss can lie far higher. Over 8 eV ε₁ often grazes zero, so the plasmon can be many eV wide, and another zero could have counted. Its energy hasn't been tested against measurement."], "values": {"unscreened_plasma_energy_of_free_electrons_eV": 5.04, "least_unscreened_plasma_energy_over_polarisations_eV": 2.63, "polarisation_of_plasmon_and_onset": "across c", "lowest_plasmon_eV": 8.0, "interband_onset_eV": null, "reflectance_percent": {"450 nm": 35, "550 nm": 67, "633 nm": 71, "650 nm": 71}, "permittivity_at_633_nm": {"ε1": -11, "ε2": 8.7}, "dip_in_reflectance": {"wavelength_nm": 420, "reflectance_percent": 28}, "interband_ε2": {"0.5 eV": 56, "0.75 eV": 38, "1 eV": 17, "1.25 eV": 18, "1.5 eV": 18, "2 eV": 7.7, "3 eV": 5.5, "5 eV": 3.4}, "plasmonic_quality_−ε1/ε2_at_633_nm": 1.3, "colour_CIELAB": {"L*": 85, "a*": -7, "b*": 27, "C*": 28}, "sunlight_absorbed_by_an_opaque_piece_percent": 35, "daylight_through_a_10_nm_film_percent": 51, "width_of_hyperbolic_range_eV": 0.0, "absorption_of_a_small_sphere_in_water_um2_per_um3": {"400 to 700 nm": 33, "700 to 1350 nm": 5.2}, "mean_interband_ε2_from_800_to_2500_nm": 27}, "structure": {"cell": {"a": 4.511, "c": 17.442}, "sites": [["Ba", "3a", 0, 0, 0], ["Ag", "3a", 0, 0, 0.1915], ["Zn", "3a", 0, 0, 0.494], ["Zn", "3a", 0, 0, 0.8077]], "relaxed_in": "r²SCAN", "starting_structure": "a calculated one from the Alexandria database"}, "ground_state": {"method": "r²SCAN", "program": "dft", "energy_above_hull_meV_per_atom": 55, "magnetic_order": "none"}, "notes_on_the_results": {"notes": ["The free electrons' plasma energy is 5.04 eV (5.9 across c and 2.6 along c). The plasmon is given for light polarised across c, where the crystal conducts best. That polarisation's ε₁ first rises through zero at 2.90 eV, but with an ε₂ of 4.3 that is too damped to count as a plasmon. With such a loss a zero counts only if its width is under a fifth of its energy, and this one's width is 0.73 eV. The lowest zero that is sharp, or has little loss, is the plasmon at 8.00 eV.", "Up to 8 eV, the mean ε₂ of the transitions between bands has a local peak of 10 at 3.3 eV. For light polarised across c, the ε₂ of the transitions between bands is already over 1 at 0.3 eV, the lowest energy that is looked at, so no onset is given. A clear window, in which it stays under 1 just above the plasmon, is looked for only where the plasmon lies under 5 eV.", "At 633 nm, by axis, ε is −15 + 7.5i across c and −2.5 + 11i along c. Depending on the polarisation, it reflects 81% across c and 49% along c, a contrast of 32 points.", "Between 0.5 and 5 eV, a small sphere of it in water absorbs with its most prominent peak at 2.61 eV, where its cross-section for each volume is 77 μm² per μm³ and ε is −3.7 + 2.8i for the polarisation that absorbs most. By 5 eV that cross-section has risen further, to 98. The sphere's plasmon needs ε₁ near −3.5 and a small ε₂.", "From 5.43 eV to 6.13 eV, ε₁ is negative for one polarisation and positive for another, and that is the widest of several such stretches. But to count as hyperbolic it has to be larger in size than ε₂ in both, and no such range is 0.05 eV wide. Within that stretch it comes nearest at 5.96 eV, where ε is −1.5 + 2.5i across c and 0.88 + 4.4i along c."]}, "run_times": {"this_property": ["r²SCAN single point with independent-particle optics (4 atoms, 675 k-points, 61 bands, k·p interpolation between the k-points): 36 s on 4 vCPUs (AMD EPYC)."]}}